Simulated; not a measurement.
{"formula": "K3NaSn3Se8", "space_group": "P4/nbm", "property": "relaxed structure and ground state", "method": {"name": "BLYP", "program": "dft", "in_general": "The crystal is relaxed with density functional theory in a plane-wave PAW code, using BLYP, a GGA functional, with spin. DFT starts from a learned potential's guess (PET-MAD or PET-OMat) where that lies near the starting structure, and from the starting structure too where the guess goes far. A few collinear magnetic orders are tried wherever a moment survives, and the relaxation keeps the starting symmetry unless such an order lowers it. All this is at 0 K, for perfectly ordered crystals, without zero-point energy, spin–orbit coupling, a Hubbard U or long-range dispersion forces."}, "values": {"volume_Å3_per_atom": 35.63, "density_g_per_cm3": 3.51, "formation_energy_eV_per_atom": -0.8, "band_gap_eV": 1.28, "least_direct_gap_eV": 1.28, "magnetic_order": "none"}, "structure": {"origin_choice": 2, "cell": {"a": 8.677, "c": 14.196}, "sites": [["K", "2a", 0.25, 0.25, 0], ["K", "4g", 0.25, 0.25, 0.284], ["Na", "2c", 0.75, 0.25, 0], ["Sn", "2d", 0.75, 0.25, 0.5], ["Sn", "4h", 0.75, 0.25, 0.2443], ["Se", "8m", 0.0756, 0.9244, 0.1468], ["Se", "8m", 0.0916, 0.9084, 0.6238]], "relaxed_in": "BLYP", "starting_structure": "a measured one from the Crystallography Open Database", "before_relaxation": {"space_group": "P4/nbm", "origin_choice": 2, "cell": {"a": 8.121, "c": 13.672}, "sites": [["K", "2a", 0.25, 0.25, 0], ["K", "4g", 0.25, 0.25, 0.2773], ["Na", "2c", 0.75, 0.25, 0], ["Sn", "2d", 0.75, 0.25, 0.5], ["Sn", "4h", 0.75, 0.25, 0.2458], ["Se", "8m", 0.0689, 0.9311, 0.1473], ["Se", "8m", 0.0858, 0.9142, 0.622]]}}, "measured": ["Measured at an unlisted temperature: a = 8.121 Å and c = 13.672 Å (Chen et al., Acta Crystallographica C, 2000; COD 2011406). The relaxed volume is 18.5% larger. In the measured cell, the relaxed fractional coordinates put every atom within 0.10 Å of its measured place."], "notes_on_the_results": {"notes": ["Relaxed K₃NaSn₃Se₈: space group P4/nbm, 30 atoms in the primitive cell, 35.63 Å³ per atom, 3.51 g/cm³", "Neighbours: K1 has 8 Se at 3.82 Å [KSe₈ square antiprism]. K2 has 8 Se (4 at 3.52 and 4 at 3.75 Å). Na has 4 Se at 2.99 Å [NaSe₄ tetrahedron, angles 92 to 119°]. Sn1 and Sn2 have 4 Se at 2.55 to 2.70 Å [SnSe₄ tetrahedron, angles 92 to 117°]. Se1 has 1 Sn at 2.55 Å, 1 Na at 2.99 Å and 4 K (2 at 3.75 and 2 at 3.82 Å). Se2 has 2 Sn at 2.62 and 2.70 Å (86° apart) and 2 K at 3.52 Å. The shortest Na–Sn distance is 3.47 Å and Sn–Sn 3.63 Å.", "Formation energy: −0.800 eV per atom, from bcc K (space group Im-3m), bcc Na (space group Im-3m), grey Sn (space group Fd-3m) and trigonal Se (space group P3_121).", "Magnetism: no moments survive from a start with parallel spins.", "Band gap (BLYP): 1.28 eV, direct, at Γ."]}, "run_times": {"this_calculation": ["The learned potential PET-MAD, first guess at the structure, which DFT may not use (30 atoms): 18 s on 4 vCPUs (AMD EPYC).", "BLYP single point (30 atoms, 18 k-points, spin-polarised): 75 s on 4 vCPUs (Intel Xeon).", "BLYP relaxation, 2 runs (30 atoms): 28 s (36 k-points, 2 steps) and 35 s (18 k-points, 6 steps) on 16 vCPUs (Intel Xeon).", "BLYP relaxation (30 atoms, 8 k-points, 5 steps): 58 s on 4 vCPUs (Intel Xeon).", "BLYP single point with band energies (30 atoms, 8 k-points, bands at 46 k-points): 36 s on 16 vCPUs (Intel Xeon).", "BLYP single point with band energies (30 atoms, 8 k-points, bands at 5 k-points): 21 s on 4 vCPUs (Intel Xeon).", "Together these used 38 vCPU-minutes."]}}